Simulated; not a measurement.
{"formula": "Cu2ZnGeS4", "space_group": "I-42m", "property": "surface energy and band edges", "of": {"face": "(1 1 0)", "termination": "half a plane of Cu2S2, with ZnGeS2 at 1.84 Å beneath it as cut"}, "method": {"name": "r²SCAN on a slab, with HSE06 for the band edges that are marked so", "program": "dft", "known_error": "In our tests on ten faces, ionisation energies were on average 0.4 eV off in HSE06 and 0.8 in r²SCAN, and up to 1.1 and 1.7 too low (MgO), and seven faces' affinities 0.3 and 0.4 eV off on average, and up to 0.9 and 1.2; the surface energy is untested."}, "notes": ["The cut leaves half of one plane on each side, and a face that ends in a whole plane can have very different values.", "The cut breaks 10.1 Cu–S (2.28 Å) and 5.0 Zn–S (2.35 Å) bonds per nm², for the two new faces together.", "The slab is bare and stoichiometric. A learned potential (PET-OMat) chose its cut and starting positions, from which r²SCAN relaxed it, with its middle held. A reconstruction may have been missed.", "The remaining notes are on the crystal's structure and ground state.", "r²SCAN puts Cu's and Ag's filled d levels too high, so such a compound's gap is typically 0.6 to 1.1 eV too narrow, and can close."], "caution": "Some of these results are doubtful; see the notes after them.", "structure": {"cell": {"a": 5.28, "c": 10.626}, "sites": [["Cu", "4d", 0, 0.5, 0.25], ["Zn", "2a", 0, 0, 0], ["Ge", "2b", 0, 0, 0.5], ["S", "8i", 0.2422, 0.2422, 0.373]], "relaxed_in": "r²SCAN", "starting_structure": "a calculated one from the Materials Project", "slab": {"atoms": 40, "thickness_A": 18.7, "surface_cell": {"a": 6.49, "b": 6.49, "gamma": 109.8}}}, "values": {"surface_energy_J_per_m2": 0.7, "ionisation_energy_eV": 5.52, "electron_affinity_eV": 4.75, "ionisation_energy_hse06_eV": 6.16, "electron_affinity_hse06_eV": 4.52, "gap_at_face_eV": 0.78, "tensile_surface_stress_averaged_over_directions_N_per_m": 0.2, "outer_atoms_move_out_from_slab_middle_A": {"S": 0.24, "Cu": -0.55}}, "ground_state": {"method": "r²SCAN", "program": "dft", "energy_above_hull_meV_per_atom": 0, "magnetic_order": "none"}, "notes_on_the_results": {"notes": ["Another cut of this face, which the learned potential puts about as low or lower, wasn't calculated to the end or failed a check."]}, "run_times": {"this_property": ["The learned potential PET-OMat, screening and relaxations of candidate slabs, 4 runs (at most 128 atoms): from 41 s (1 face) to 3.8 min (13 faces) on 16 vCPUs (AMD EPYC), summing to 6.0 min.", "r²SCAN relaxation in a fixed cell, 8 runs (cell with vacuum): from 45 s (24 atoms, 25 k-points, 4 steps) to 18 min (80 atoms, 12 k-points, 4 steps) on 16 vCPUs (AMD EPYC), summing to 45 min.", "r²SCAN single point, 9 runs: from 11 s (8 atoms, 252 k-points) to 1.7 min (8 atoms, 1,584 k-points) on 4 vCPUs (AMD EPYC), summing to 5.3 min.", "r²SCAN single point, 16 runs: from 16 s (16 atoms, 120 k-points) to 7.0 min (80 atoms, 15 k-points, cell with vacuum) on 16 vCPUs, summing to 34 min.", "r²SCAN single point (80 atoms, 54 k-points, cell with vacuum): 6.7 min on 32 vCPUs (AMD EPYC).", "r²SCAN single point with band energies, 4 runs (cell with vacuum): from 75 s (32 atoms, 36 k-points, bands at 28 k-points) to 15 min (80 atoms, 18 k-points, bands at 18 k-points) on 16 vCPUs, summing to 32 min.", "r²SCAN single point with band energies, 2 runs (8 atoms, bands at 1 k-point): 4 s (5×5×5 k-mesh) and 4 s (147 k-points) on 4 vCPUs (AMD EPYC).", "HSE06 single point with band energies (8 atoms, 5×5×5 k-mesh, bands at 1 k-point): 34 s on 16 vCPUs (AMD EPYC).", "HSE06 single point, 3 runs (cell with vacuum): from 3.8 min (24 atoms, 9 k-points) to 20 min (48 atoms, 6 k-points) on 16 vCPUs (AMD EPYC), summing to 29 min.", "HSE06 single point, unfinished (48 atoms, 8 k-points, cell with vacuum): 5.0 h on 16 vCPUs (AMD EPYC).", "Together these used 123 vCPU-hours.", "These runs were for 6 cuts of its faces together."]}}